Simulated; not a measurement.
{"formula": "CaLuCuSeS2", "space_group": "Cmcm", "property": "spin–orbit splittings at the band edges", "method": {"name": "r²SCAN with spin–orbit coupling", "program": "dft", "known_error": "In our tests on 11 semiconductors with no atom heavier than tellurium, r²SCAN's split-off energies were typically 5% under the measured ones (in Carrier and Wei, arXiv:cond-mat/0403409), while its gaps are usually too narrow, and its spin splittings have had only one test against measurement (Sakano et al., arXiv:1205.3005)."}, "notes": ["The bands, and so the gap, were made self-consistent with spin–orbit coupling, with no atom moved.", "The crystal has an inversion, which with time reversal keeps every level twofold, so no band's spins are split.", "Coordinates of k are in the reciprocal axes of the conventional cell.", "The remaining notes are on the crystal's structure and ground state.", "r²SCAN puts Cu's and Ag's filled d levels too high, so such a compound's gap is typically 0.6 to 1.1 eV too narrow, and can close."], "structure": {"cell": {"a": 3.837, "b": 12.841, "c": 10.316}, "sites": [["Ca", "4c", 0, 0.2315, 0.25], ["Lu", "4a", 0, 0, 0], ["Cu", "4c", 0, 0.5249, 0.25], ["Se", "4c", 0, 0.9063, 0.25], ["S", "8f", 0, 0.3665, 0.5737]], "relaxed_in": "r²SCAN", "starting_structure": "a calculated one from the Open Quantum Materials Database"}, "values": {"r²SCAN_gap_without_the_coupling_eV": 1.48, "r²SCAN_gap_with_the_coupling_eV": 1.45, "valence_top_at": "Γ", "conduction_bottom_at": "zone-boundary point k = (0, 1, 0)", "valence_spin_splitting_meV": 0, "valence_spin_splitting_coefficient_α_eV_Å": 0, "conduction_spin_splitting_meV": 0, "conduction_spin_splitting_coefficient_α_eV_Å": 0}, "ground_state": {"method": "r²SCAN", "program": "dft", "energy_above_hull_meV_per_atom": 17, "magnetic_order": "none"}, "notes_on_the_results": {"notes": ["Without the coupling, neither edge is a threefold level that lies clear of the other bands, so no split-off energy is given."]}, "run_times": {"this_property": ["r²SCAN+SOC single point with band energies (12 atoms, 48 k-points, with a search for the band edges over many further k-points): 8 s on 16 vCPUs (AMD EPYC)."]}}